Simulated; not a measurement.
{"fragment": "SiCl4", "formula": "SiCl4", "face": "W(110)", "about": "Part of a network of reactions for the thermal atomic layer deposition of W on itself. The slab was cut from the crystal at rev-vdW-DF2's lattice (a = 3.172 Å), and is 6.7 Å thick, with its lowest 50% of atoms held. In rev-vdW-DF2's tests of this slab with Cl, CO and an adatom, a finer k-mesh than the energies' moved an energy of adsorption by up to 0.04 eV (2.1%), a wider cell (where the site was the same) by 0.010 eV (0.5%), and more held layers by 0.02 eV (0.8%), where the percentages are of those energies' mean size.", "method": "Plane-wave PAW DFT. rev-vdW-DF2 made the structures and vibrations, from starts that learned potentials proposed, and r²SCAN+rVV10, optB88-vdW and RPBE are single points on those structures. optB88-vdW is close kin to rev-vdW-DF2, so their agreement shows little, and RPBE has no dispersion, so it binds large fragments too weakly. A star marks what is adsorbed. Each fragment is alone in its cell on a clean face, where a film that grows is crowded and rough. Energies are electronic, with no zero-point energy unless they say so. The slab is W64, with its lowest 32 atoms held, in a cell of 1.14 nm² by 25 Å, with a dipole correction. Its k-mesh is 3×3 for structures and 3×3 for energies, which are extrapolated from a Gaussian smearing of 0.2 eV. Each energy had a search for lower electronic states. rev-vdW-DF2's also tested for a magnet, and the other methods have spin only where it found one. Free molecules and solids were relaxed in rev-vdW-DF2 too, in cells and meshes of their own, and each method has one cutoff for them and the slab. Atoms count as bonded within 1.22 times the sum of their covalent radii plus 0.1 Å, and hollows of different stacking aren't told apart. Wavenumbers are with the slab held still, so by the reduced mass the stretch of a bond to one of its atoms is too low, by up to about half where that atom is much the lighter.", "search": "The learned potential PET-MAD relaxed 112 starts, which were made by bringing the free molecule down onto the face, so a form that lies behind a barrier isn't among them. It then tried 96 changes to the lowest. Another learned potential relaxed 144 more starts. DFT relaxed 5 of the proposed structures.", "known_errors": ["Against 9 binding energies of H, O and small molecules on Ru, Rh and Ir, derived from measurements, the mean absolute error was 0.33 eV (29% of the mean size) in rev-vdW-DF2, 0.49 (43%) in r²SCAN+rVV10, 0.33 (29%) in optB88-vdW and 0.29 (25%) in RPBE. In rev-vdW-DF2, all of them were too strong. RPBE's error is mostly that of NH₃ and two alkanes, which it binds too weakly or not at all. In rev-vdW-DF2, 7 differences between them of over 0.2 eV (0.61 on average) were 25% off, and 100% had the right sign. So rev-vdW-DF2 missed our pass mark (0.2 eV and 25%, with differences under 50% off and 85% right in sign). Trends between faces are barely tested. No measured case had a halogen, a precursor or a large ligand, or was on Mo or a compound.", "A random 75 early fragments were searched again, about three times as hard and from another seed. In rev-vdW-DF2 that found a state over 0.1 eV lower (3% of a mean formation energy) in 6 of them, by at most 0.8 eV. The larger ones among them had had about 50 to 65 starts on PET-MAD, where later ones have 112."], "adsorption_energy_eV": {"reaction": "SiCl4(g) → SiCl4*", "rev-vdW-DF2": -0.59, "r²SCAN+rVV10": -0.74, "optB88-vdW": -0.61, "RPBE": 0.61, "range": "1.35 eV, 212% of their mean size (0.15 eV without RPBE)", "signs": "differ, but only by RPBE's"}, "formation_energy_eV": {"reaction": "4 HCl(g) + SiH4(g) → SiCl4* + 4 H2(g)", "rev-vdW-DF2": -3.75, "r²SCAN+rVV10": -4.06, "optB88-vdW": -3.87, "RPBE": -2.14, "range": "1.92 eV, 56% of their mean size (0.31 eV without RPBE)", "signs": "agree"}, "desorption": {"about": "Whole, by detailed balance with an ideal gas, assuming that every collision sticks with no barrier, on 15 sites a nm². It may react sooner. The adsorbate's atoms vibrate harmonically on a rigid slab, with imaginary modes and those under 50 cm⁻¹ raised to that, which understates the entropy of what is loosely bound.", "°C": [200, 300, 400], "rev-vdW-DF2_zero_point_change_on_adsorbing_eV": 0.0, "free_energy_of_adsorption_at_10_Pa_eV": {"rev-vdW-DF2": [0.59, 0.82, 1.05], "r²SCAN+rVV10": [0.44, 0.67, 0.9], "optB88-vdW": [0.57, 0.8, 1.03]}, "log10_rate_constant_per_s": {"rev-vdW-DF2": [10.1, 11.0, 11.6], "r²SCAN+rVV10": [8.5, 9.7, 10.5], "optB88-vdW": [9.8, 10.8, 11.4], "range": [1.6, 1.3, 1.1]}, "unbound_at_this_structure_or_too_weakly_bound_for_a_rate_in": ["RPBE"]}, "in_rev-vdW-DF2": {"bonded": "Cl to 1 W (×3)", "bonds_to_the_slab_Å": {"Cl1–W(s)": [2.76], "Cl3–W(s)": [2.81], "Cl5–W(s)": [2.76]}, "own_bonds_Å": {"Cl1–Si2": 2.07, "Si2–Cl3": 2.06, "Si2–Cl4": 2.04, "Si2–Cl5": 2.07}, "bader_charge_e": -0.17, "bader_charges_e": {"Cl1": -0.74, "Si2": 2.76, "Cl3": -0.74, "Cl4": -0.7, "Cl5": -0.74}, "work_function_eV": {"clean": 5.02, "with_it": 4.18}, "d_band_centre_of_the_bonded_atoms_when_clean_eV": 0.0, "largest_move_of_a_slab_atom_Å": 0.05, "wavenumbers_cm-1": "38 40 51 65 69 79 137 149 167 179 183 328 522 523 572", "structure_Å": "Cl1 0.00 0.00 2.80; Si2 0.21 1.93 3.52; Cl3 -1.38 3.05 2.81; Cl4 0.24 1.91 5.56; Cl5 1.96 2.77 2.80; W(s) -0.12 0.20 0.04; W(s) -1.04 2.82 0.03; W(s) 1.73 2.82 0.04"}, "run_times": ["a search for a fragment's poses with the learned potential PET-MAD (69 atoms): 231 s on 16 vCPUs (AMD EPYC).", "relaxations with a learned potential, and not DFT (69 atoms): 17 s on one shared H100.", "rev-vdW-DF2 relaxation of a slab, 6 runs (64 to 69 atoms): 78 to 346 s each on 16 vCPUs (AMD EPYC, Intel Xeon).", "rev-vdW-DF2 single point on a slab, with a search for lower electronic states, 3 runs (64 to 69 atoms): 122 to 322 s each on 16 vCPUs (AMD EPYC, Intel Xeon).", "r²SCAN+rVV10 single point on a slab, with a search for lower electronic states, 2 runs (64 to 69 atoms): 133 to 151 s each on 16 vCPUs (AMD EPYC).", "optB88-vdW single point on a slab, with a search for lower electronic states, 2 runs (64 to 69 atoms): 45 to 51 s each on 16 vCPUs (AMD EPYC).", "RPBE single point on a slab, with a search for lower electronic states, 2 runs (64 to 69 atoms): 29 to 58 s each on 16 vCPUs (AMD EPYC, Intel Xeon).", "rev-vdW-DF2 force constants of an adsorbate by finite differences in the DFT code (69 atoms): 1,087 s on 16 vCPUs (Intel Xeon)."]}